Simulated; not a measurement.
{"formula": "Ca4GeP4", "space_group": "P4_2/nmc", "property": "Seebeck coefficient against doping and temperature", "of": {"carriers": "holes"}, "method": {"name": "Boltzmann equation at a constant relaxation time, on HSE06's bands with spin–orbit coupling, as our own script fitted them to its levels and r²SCAN's", "program": "The DFT code and BoltzTraP2 26.3.1", "known_error": "In our tests on 16 doped crystals with gaps under 1 eV in r²SCAN, it missed 66 measured coefficients by 20 μV/K in the median, and nine in ten by under 70. Our checks add no k-points between the lines that a note describes, so a value can occasionally be off by several times what they show, above all where many bands cross near an edge, as in a supercell."}, "notes": ["Each mass is that of one parabolic band with as many holes and the same conductivity or Seebeck coefficient. Those are of the holes alone, and count the undoped crystal's own among them.", "The values without an axis are for grains of all orientations side by side.", "While one sign of carrier conducts, the coefficient depends on how the relaxation time changes with energy, and not on its length. The second set of values has scattering in proportion to the density of states, which in doped crystals missed measurements by more, nearly always falling short, and sometimes had the wrong sign.", "The highest power factor is sought among the dopings of 10¹⁷ to 10²¹ per cm³ that give the coefficient the carriers' own sign, and leave the Fermi level within 0.5 eV of the gap.", "Doping only moves the Fermi level in the static crystal's bands, which is crude at 10²¹ per cm³. Phonon drag and polarons are left out, and whether the crystal can be so doped or so heated isn't calculated."], "caution": "Some of these results are doubtful; see the notes after them.", "structure": {"origin_choice": 2, "cell": {"a": 8.295, "c": 6.191}, "sites": [["Ca", "8g", 0.25, 0.0184, 0.5696], ["Ge", "2a", 0.75, 0.25, 0.75], ["P", "8g", 0.25, 0.517, 0.0369]], "relaxed_in": "r²SCAN", "starting_structure": "a calculated one from the Alexandria database"}, "values": {"net_doping_per_cm3": [1e+18, 1e+19, 1e+20, 1e+21], "seebeck_coefficient_microvolt_per_K": {"300 K": [553, 357, 176, 58], "600 K": [651, 457, 264, 107], "900 K": [159, 498, 319, 143]}, "seebeck_coefficient_with_scattering_by_density_of_states_microvolt_per_K": {"300 K": [477, 284, 124, 15], "600 K": [565, 385, 196, 43], "900 K": [-356, 347, 246, 76]}, "seebeck_coefficient_by_axis_microvolt_per_K": {"a": {"300 K": [550, 355, 174, 56], "600 K": [648, 453, 260, 103], "900 K": [172, 494, 315, 139]}, "c": {"300 K": [569, 373, 188, 65], "600 K": [669, 475, 282, 122], "900 K": [101, 515, 340, 162]}}, "conductivity_over_relaxation_time_1e18_per_ohm_m_s": {"300 K": [0.028, 0.28, 2.8, 24], "600 K": [0.026, 0.26, 2.6, 22], "900 K": [0.054, 0.24, 2.3, 20]}, "conductivity_over_relaxation_time_by_axis_1e18_per_ohm_m_s": {"a": {"300 K": [0.036, 0.36, 3.6, 30], "600 K": [0.033, 0.33, 3.2, 27], "900 K": [0.066, 0.29, 2.8, 24]}, "c": {"300 K": [0.012, 0.12, 1.2, 13], "600 K": [0.012, 0.12, 1.3, 12], "900 K": [0.031, 0.12, 1.2, 12]}}, "undoped_seebeck_coefficient_microvolt_per_K": {"600 K": -234, "900 K": -177}, "undoped_seebeck_coefficient_with_scattering_by_density_of_states_microvolt_per_K": {"600 K": -629, "900 K": -451}, "undoped_seebeck_coefficient_by_axis_microvolt_per_K": {"a": {"600 K": -211, "900 K": -164}, "c": {"600 K": -332, "900 K": -232}}, "undoped_conductivity_over_relaxation_time_1e18_per_ohm_m_s": {"600 K": 0.0024, "900 K": 0.058}, "undoped_conductivity_over_relaxation_time_by_axis_1e18_per_ohm_m_s": {"a": {"600 K": 0.0029, "900 K": 0.069}, "c": {"600 K": 0.0014, "900 K": 0.035}}, "undoped_carriers_of_each_sign_per_cm3": {"600 K": 3e+16, "900 K": 7.6e+17}, "fermi_level_below_the_valence_band_top_eV": {"300 K": [-0.09, -0.03, 0.04, 0.2], "600 K": [-0.25, -0.13, 0.0, 0.18], "900 K": [-0.41, -0.26, -0.08, 0.15]}, "conductivity_mass_in_electron_masses": {"300 K": [1.0, 1.0, 1.0, 1.2], "600 K": [1.1, 1.1, 1.1, 1.3], "900 K": [1.2, 1.2, 1.2, 1.4]}, "seebeck_mass_in_electron_masses": {"300 K": [1.6, 1.6, 1.7, 2.0], "600 K": [1.7, 1.7, 1.8, 1.9], "900 K": [1.8, 1.8, 1.8, 1.9]}, "highest_power_factor_over_relaxation_time_1e10_W_per_m_K2_s": {"300 K": 9.1, "600 K": 26, "900 K": 41}, "doping_at_that_power_factor_per_cm3": {"300 K": 2e+20, "600 K": 7e+20, "900 K": 8e+20}, "seebeck_coefficient_at_that_power_factor_microvolt_per_K": {"300 K": 131, "600 K": 130, "900 K": 156}, "gap_of_these_bands_eV": 0.79}, "ground_state": {"method": "r²SCAN", "program": "dft", "energy_above_hull_meV_per_atom": 26, "magnetic_order": "none"}, "notes_on_the_results": {"notes": ["The bands are r²SCAN's, corrected by a fit to HSE06's own levels at 35 k-points. Near the edges the fit misses a point that is left out of it by about 6 meV, on average.", "The bands have a gap of 0.79 eV, against a gap of 0.41 eV in r²SCAN with spin–orbit coupling. HSE06 was made self-consistent on a thin k-mesh, which can widen a narrow gap by about 0.05 eV.", "Within 0.3 eV of their top, the valence bands have maxima at Γ (one valley), at Γ (one valley, 0.03 eV lower) and at Γ (one valley, 0.18 eV lower).", "The sums count the calculated bands' states within 1.2 eV of the band edges, with BoltzTraP2's limit on the Fermi function's argument (fd._FD_XMAX) set to 60. For the second set, our script finds the mean squared velocity at each energy in bins of 0.005 meV, on up to eight randomly shifted k-meshes.", "BoltzTraP2 interpolated the bands from 260 k-points that symmetry leaves distinct, and misses further points near the edges by about 1 meV. The crystal's lattice planes lie up to 8.3 Å apart, so each k-point near a band edge was put on a line of 16 across the zone, at right angles to those planes. As a check, the sums were repeated with lines of half as many, with other random shifts. That changes the given tables of Seebeck coefficients and conductivities by 1% or less, with a coefficient's size taken as at least 86 μV/K and at most 500.", "The undoped crystal's own electrons and holes change the coefficient by 10 μV/K or more up to 10¹⁹ per cm³ at 900 K, and the second set's often at heavier doping and lower temperature too. Those values hang on the gap, and on giving electrons and holes the same relaxation time.", "The undoped values hang on the gap, and the coefficient above all on the assumption that electrons and holes have the same relaxation time. At 600 K they hold only for a perfect crystal, since a real one's defects can outnumber so few carriers. At 300 K so few carriers cross the gap that they aren't given.", "The remaining notes are on the crystal's structure and ground state.", "The crystal lies 26 meV per atom above another structure of this formula, one built by analogy with a form of Ca₄SiP₄, in space group P-43n.", "In r²SCAN, a gap as narrow as this crystal's is often half the real one, or less."]}, "run_times": {"this_property": ["r²SCAN+SOC single point with band energies, 4 runs (18 atoms, 54 k-points): from 23 s (bands at 18 k-points) to 53 s (bands at 51 k-points) on 16 vCPUs (Intel Xeon), summing to 2.2 min.", "Gaussian-process model of a hybrid's correction to the bands, 3 runs: 1 s each on 4 vCPUs (AMD EPYC), summing to 3 s.", "HSE06+SOC single point with band energies, 2 runs (18 atoms, 8 k-points, light settings): 3.6 min (bands at 12 k-points) and 4.8 min (bands at 18 k-points) on 16 vCPUs (Intel Xeon).", "r²SCAN+SOC single point with band energies, 2 runs (18 atoms, 54 k-points): 1.7 min (bands at 96 k-points) and 2.4 min (bands at 97 k-points) on 16 vCPUs (Intel Xeon).", "BoltzTraP2, band interpolation and Boltzmann transport, 2 runs (18 atoms, 12 bands): 14 s (260 irreducible k-points) and 15 s (170 irreducible k-points) on 4 vCPUs (AMD EPYC).", "BoltzTraP2, band interpolation and search for valleys (18 atoms, 12 bands, 73 irreducible k-points): 3 s on 4 vCPUs (AMD EPYC).", "Together these used 3.9 vCPU-hours."]}}